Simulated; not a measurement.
{"series": "Capture at the (0/-1) level of O_C in diamond, alone and with a neighbouring defect", "what_changes": "the neighbour", "about": "These values are gathered from the members' own records, and the series may have further members that aren't given here. A pair of members is compared in the methods that have both. The methods disagree on it if two put it in opposite orders, each by more than any stated margin, and it's otherwise too close to tell if one is within that margin. Signs are counted likewise. A percentage is null where the mean size is within the margin. Agreement between methods doesn't show that they're right.", "quantities": [{"quantity": "the level above the valence band, in eV", "methods_and_checks": ["DFT, in supercells of 120 to 224 sites, with the screened hybrid HSE06, r²SCAN with 1/ε∞ of exact exchange (DD-r²SCAN), the middle-range hybrid HISS and plain r²SCAN. Each has its own band edges and its own curves, along the line between the two charges' minima. A small v is a vacancy. HSE06's levels passed their lab check, missing 55 measured ones, mostly in Si, Ge and GaN, by 0.13 eV on average (10% of the gap), while HISS's and r²SCAN's failed it. HSE06's differences within a host missed by 0.14 eV, nearly their own mean size, its only three in oxides were about 0.4 eV too shallow, and no gate oxide or silicon nitride was checked."], "members": [{"member": "O_C", "note": "Its own record has further notes.", "HSE06": 4.12, "DD-r²SCAN": 4.36, "HISS": 4.69, "r²SCAN": 3.56}, {"member": "O_C–v_C", "note": "Its own record has further notes.", "HSE06": 2.95, "DD-r²SCAN": 2.91, "HISS": 3.24, "r²SCAN": 2.33}, {"member": "Be_C–O_C", "note": "Its own record has further notes.", "HSE06": 2.26, "DD-r²SCAN": 2.23, "HISS": 2.5, "r²SCAN": 1.71}, {"member": "B_C–O_C", "note": "Its own record has further notes.", "HSE06": 3.51, "DD-r²SCAN": 3.48, "HISS": 3.89, "r²SCAN": 2.83}, {"member": "N_C–O_C", "note": "Its own record has further notes.", "HSE06": 4.33, "DD-r²SCAN": 4.55, "HISS": 4.87, "r²SCAN": 3.78}, {"member": "O_C–O_C", "note": "Its own record has further notes.", "HSE06": 4.18, "DD-r²SCAN": 4.4, "HISS": 4.74, "r²SCAN": 3.62}, {"member": "Mg_C–O_C", "note": "Its own record has further notes.", "HSE06": 2.17, "DD-r²SCAN": 2.29, "HISS": 2.43, "r²SCAN": 1.78}, {"member": "Al_C–O_C", "note": "Its own record has further notes.", "HSE06": 2.99, "DD-r²SCAN": 3.21, "HISS": 3.45, "r²SCAN": 2.55}, {"member": "O_C–S_C", "note": "Its own record has further notes. At the charge 0 the O has left its site for the middle of a C–C bond, and the other guest has moved towards the emptied site, so the pair's name fits poorly. At the charge -1 the O has left its site for the middle of a C–C bond, and the other guest has moved towards the emptied site, so the pair's name fits poorly.", "HSE06": 4.03, "DD-r²SCAN": 4.09, "HISS": 4.48, "r²SCAN": 3.4}, {"member": "Ge_C–O_C", "note": "-1 is never the stable charge if another defect of the same atoms counts at -2. Its own record has further notes.", "HSE06": 3.67, "DD-r²SCAN": 3.63, "HISS": 4.07, "r²SCAN": 2.96}, {"member": "As_C–O_C", "note": "0 is never the stable charge if another defect of the same atoms counts at -1. Its own record has further notes. At the charge 0 the O has left its site for the middle of a C–C bond, and the other guest has moved towards the emptied site, so the pair's name fits poorly. At the charge -1 the O has left its site for the middle of a C–C bond, and the other guest has moved towards the emptied site, so the pair's name fits poorly.", "HSE06": 1.86, "DD-r²SCAN": 2.0, "HISS": 2.16, "r²SCAN": 1.46}], "agreement": {"margin": 0.03, "all methods": {"on_each_member's_sign": {"agree": 11, "disagree": 0}, "on_each_pair's_order": {"agree": 54, "disagree": 1}}, "DD-r²SCAN against HSE06": {"on_each_member's_sign": {"agree": 11, "disagree": 0}, "on_each_pair's_order": {"agree": 54, "disagree": 1}, "mean_difference": 0.0982, "mean_absolute_difference_as_percent_of_the_mean_size": 3.8, "mean_absolute_difference_in_changes_between_members_as_percent_of_their_mean_size": 13.1}, "HISS against HSE06": {"on_each_member's_sign": {"agree": 11, "disagree": 0}, "on_each_pair's_order": {"agree": 55, "disagree": 0}, "mean_difference": 0.405, "mean_absolute_difference_as_percent_of_the_mean_size": 12.3, "mean_absolute_difference_in_changes_between_members_as_percent_of_their_mean_size": 13.8}, "r²SCAN against HSE06": {"on_each_member's_sign": {"agree": 11, "disagree": 0}, "on_each_pair's_order": {"agree": 54, "disagree": 1}, "mean_difference": -0.554, "mean_absolute_difference_as_percent_of_the_mean_size": 16.9, "mean_absolute_difference_in_changes_between_members_as_percent_of_their_mean_size": 11.9}}}, {"quantity": "the mean of the two charges' relaxation energies, in eV"}, {"quantity": "the classical barrier to capturing an electron, in eV, where the level is in the gap and the curves give one under 2.5", "methods_and_checks": ["DFT, in supercells of 120 to 224 sites, with the screened hybrid HSE06, r²SCAN with 1/ε∞ of exact exchange (DD-r²SCAN), the middle-range hybrid HISS and plain r²SCAN. Each has its own band edges and its own curves, along the line between the two charges' minima. A small v is a vacancy. These missed their lab check: half of 16 in HSE06 were 0.12 to 2.3 eV where the measured activation energy is under 0.09, so a high one doesn't show that the real capture is slow."], "members": [{"member": "O_C", "note": "Its own record has further notes. HSE06's is over 2.4. In HSE06 O_C(-1) changes its electronic state on the way to the conduction band, probably as its remaining hole hops to the carrier's atom."}, {"member": "O_C–v_C", "note": "Its own record has further notes. HSE06's is not found, as the level stops moving."}, {"member": "Be_C–O_C", "note": "Its own record has further notes. HSE06's is not found, as the level stops moving."}, {"member": "B_C–O_C", "note": "Its own record has further notes. HSE06's is 0.0 to 0.2, by where the extension begins. DD-r²SCAN's rests on an extended curve.", "DD-r²SCAN": 0.03}, {"member": "N_C–O_C", "note": "Its own record has further notes. HSE06's is not found, as the level stops moving."}, {"member": "O_C–O_C", "note": "Its own record has further notes. HSE06's is over 1.6. In HSE06 O_C–O_C(-1) changes its electronic state on the way to the conduction band, probably as its remaining hole hops to the carrier's atom."}, {"member": "Mg_C–O_C", "note": "Its own record has further notes. HSE06's is over 2.5."}, {"member": "Al_C–O_C", "note": "Its own record has further notes. HSE06's is not found, as the level stops moving."}, {"member": "O_C–S_C", "note": "Its own record has further notes. At the charge 0 the O has left its site for the middle of a C–C bond, and the other guest has moved towards the emptied site, so the pair's name fits poorly. At the charge -1 the O has left its site for the middle of a C–C bond, and the other guest has moved towards the emptied site, so the pair's name fits poorly. HSE06's rests on an extended curve."}, {"member": "Ge_C–O_C", "note": "-1 is never the stable charge if another defect of the same atoms counts at -2. Its own record has further notes. r²SCAN's rests on an extended curve. In DD-r²SCAN and HISS the carrier moves to other atoms on the way to the conduction band, and the curves follow it.", "HSE06": 0.0, "HISS": 0.0, "r²SCAN": 0.02}, {"member": "As_C–O_C", "note": "0 is never the stable charge if another defect of the same atoms counts at -1. Its own record has further notes. At the charge 0 the O has left its site for the middle of a C–C bond, and the other guest has moved towards the emptied site, so the pair's name fits poorly. At the charge -1 the O has left its site for the middle of a C–C bond, and the other guest has moved towards the emptied site, so the pair's name fits poorly. HSE06's is over 2.5."}]}, {"quantity": "the classical barrier to capturing a hole, in eV, where the level is in the gap and the curves give one under 2.5", "methods_and_checks": ["DFT, in supercells of 120 to 224 sites, with the screened hybrid HSE06, r²SCAN with 1/ε∞ of exact exchange (DD-r²SCAN), the middle-range hybrid HISS and plain r²SCAN. Each has its own band edges and its own curves, along the line between the two charges' minima. A small v is a vacancy. These missed their lab check: half of 16 in HSE06 were 0.12 to 2.3 eV where the measured activation energy is under 0.09, so a high one doesn't show that the real capture is slow."], "members": [{"member": "O_C", "note": "Its own record has further notes. HSE06's is over 2.5."}, {"member": "O_C–v_C", "note": "Its own record has further notes. HSE06's is not found, as the level stops moving. r²SCAN's rests on an extended curve."}, {"member": "Be_C–O_C", "note": "Its own record has further notes. HSE06's is not found, as the level stops moving."}, {"member": "B_C–O_C", "note": "Its own record has further notes. HSE06's is not found, as the level stops moving."}, {"member": "N_C–O_C", "note": "Its own record has further notes. HSE06's is over 2.5."}, {"member": "O_C–O_C", "note": "Its own record has further notes. HSE06's is over 2.5."}, {"member": "Mg_C–O_C", "note": "Its own record has further notes. HSE06's is over 2.5."}, {"member": "Al_C–O_C", "note": "Its own record has further notes. HSE06's is not found, as the level stops moving. HISS's rests on an extended curve."}, {"member": "O_C–S_C", "note": "Its own record has further notes. At the charge 0 the O has left its site for the middle of a C–C bond, and the other guest has moved towards the emptied site, so the pair's name fits poorly. At the charge -1 the O has left its site for the middle of a C–C bond, and the other guest has moved towards the emptied site, so the pair's name fits poorly. HSE06's is over 2.5."}, {"member": "Ge_C–O_C", "note": "-1 is never the stable charge if another defect of the same atoms counts at -2. Its own record has further notes. HSE06's is not found, as the level stops moving."}, {"member": "As_C–O_C", "note": "0 is never the stable charge if another defect of the same atoms counts at -1. Its own record has further notes. At the charge 0 the O has left its site for the middle of a C–C bond, and the other guest has moved towards the emptied site, so the pair's name fits poorly. At the charge -1 the O has left its site for the middle of a C–C bond, and the other guest has moved towards the emptied site, so the pair's name fits poorly. HSE06's is not found, as the level stops moving."}]}]}